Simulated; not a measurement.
{"series": "Core levels after adsorption of compounds of Al on amorphous Si₃N₄ with 4.3 F and 4.3 NH per nm²", "what_changes": "the ligands", "about": "These values are gathered from the members' own records, and the series may have further members that aren't given here. A pair of members is compared in the methods that have both. The methods disagree on it if two put it in opposite orders, each by more than any stated margin, and it's otherwise too close to tell if one is within that margin. Signs are counted likewise. A percentage is null where the mean size is within the margin. Agreement between methods doesn't show that they're right.", "quantities": [{"quantity": "Al 2p3/2 binding energy from the clean face's vacuum level, in eV", "methods_and_checks": ["Plane-wave PAW DFT in VASP 6.6.1, as the difference of total energies with and without a core hole, corrected on a surface for the hole's periodic images. Each functional takes the same structure, which r²SCAN+rVV10 in our DFT code relaxed, mostly from a learned potential's proposal. Each element's binding energies are tied to one measured line, so the functionals' agreement on their size shows little, and it's their changes between members that test them. The runs have a frozen core, and on our test molecules r²SCAN's 2p shifts of Al, Si, P and S were on average 6 to 7% larger than all-electron PySCF's, by up to 0.6 eV, and some metals' were off by as large a share or more. A small shift whose initial- and final-state parts nearly cancel can be off by a larger one. A member with unlike atoms of an element gives the sort that its note names. Unless the quantity names an element, that atom can be of another element from one member to the next, as the one that binds comes first. Outside metals each face has its own zero, its vacuum level, so a change of binding energy between faces includes that of their potentials, and spectra wouldn't show it as it stands. Members can differ in their site and coverage, and their own records have the known errors."], "members": [{"member": "AlCl3", "note": "2p3/2 of Al in AlCl3, bonded to 3 Cl, and to N of the surface; its sort is unchecked against measurements", "r²SCAN": 79.61, "HSE06": 79.56, "PBEsol": 79.36}, {"member": "AlMe2Cl", "note": "2p3/2 of Al in AlMe2Cl, bonded to 2 C and Cl, and to N of the surface; its sort is unchecked against measurements", "r²SCAN": 77.79, "HSE06": 77.74, "PBEsol": 77.67}, {"member": "AlMe3", "note": "2p3/2 of Al in AlMe3, bonded to 3 C, and to N of the surface; its sort is unchecked against measurements", "r²SCAN": 76.75, "HSE06": 76.69, "PBEsol": 76.68}], "agreement": {"margin": 0.1, "all methods": {"on_each_member's_sign": {"agree": 3, "disagree": 0}, "on_each_pair's_order": {"agree": 3, "disagree": 0}}, "HSE06 against r²SCAN": {"on_each_member's_sign": {"agree": 3, "disagree": 0}, "on_each_pair's_order": {"agree": 3, "disagree": 0}, "mean_difference": -0.0533, "mean_absolute_difference_as_percent_of_the_mean_size": 0.1, "mean_absolute_difference_in_changes_between_members_as_percent_of_their_mean_size": 0.3}, "PBEsol against r²SCAN": {"on_each_member's_sign": {"agree": 3, "disagree": 0}, "on_each_pair's_order": {"agree": 3, "disagree": 0}, "mean_difference": -0.147, "mean_absolute_difference_as_percent_of_the_mean_size": 0.2, "mean_absolute_difference_in_changes_between_members_as_percent_of_their_mean_size": 6.3}}}, {"quantity": "shift of the named atom's line from the free molecule's, in eV", "methods_and_checks": ["Plane-wave PAW DFT in VASP 6.6.1, as the difference of total energies with and without a core hole, corrected on a surface for the hole's periodic images. Each functional takes the same structure, which r²SCAN+rVV10 in our DFT code relaxed, mostly from a learned potential's proposal. Each element's binding energies are tied to one measured line, so the functionals' agreement on their size shows little, and it's their changes between members that test them. The runs have a frozen core, and on our test molecules r²SCAN's 2p shifts of Al, Si, P and S were on average 6 to 7% larger than all-electron PySCF's, by up to 0.6 eV, and some metals' were off by as large a share or more. A small shift whose initial- and final-state parts nearly cancel can be off by a larger one. A member with unlike atoms of an element gives the sort that its note names. Unless the quantity names an element, that atom can be of another element from one member to the next, as the one that binds comes first. Outside metals each face has its own zero, its vacuum level, so a change of binding energy between faces includes that of their potentials, and spectra wouldn't show it as it stands. Members can differ in their site and coverage, and their own records have the known errors."], "members": [{"member": "AlCl3", "note": "2p3/2 of Al in AlCl3, bonded to 3 Cl, and to N of the surface; counted from free AlCl3's Al bonded to 3 Cl; its sort is unchecked against measurements", "r²SCAN": -3.03, "HSE06": -3.08, "PBEsol": -3.05}, {"member": "AlMe2Cl", "note": "2p3/2 of Al in AlMe2Cl, bonded to 2 C and Cl, and to N of the surface; counted from free AlMe2Cl's Al bonded to 2 C and Cl; its sort is unchecked against measurements", "r²SCAN": -2.67, "HSE06": -2.7, "PBEsol": -2.7}, {"member": "AlMe3", "note": "2p3/2 of Al in AlMe3, bonded to 3 C, and to N of the surface; counted from free AlMe3's Al bonded to 3 C; its sort is unchecked against measurements", "r²SCAN": -2.59, "HSE06": -2.62, "PBEsol": -2.64}], "agreement": {"margin": 0.1, "all methods": {"on_each_member's_sign": {"agree": 3, "disagree": 0}, "on_each_pair's_order": {"agree": 2, "disagree": 0, "too_close_to_tell": 1}}, "HSE06 against r²SCAN": {"on_each_member's_sign": {"agree": 3, "disagree": 0}, "on_each_pair's_order": {"agree": 2, "disagree": 0, "too_close_to_tell": 1}, "mean_difference": -0.0367, "mean_absolute_difference_as_percent_of_the_mean_size": 1.3, "mean_absolute_difference_in_changes_between_members_as_percent_of_their_mean_size": 4.5}, "PBEsol against r²SCAN": {"on_each_member's_sign": {"agree": 3, "disagree": 0}, "on_each_pair's_order": {"agree": 2, "disagree": 0, "too_close_to_tell": 1}, "mean_difference": -0.0333, "mean_absolute_difference_as_percent_of_the_mean_size": 1.2, "mean_absolute_difference_in_changes_between_members_as_percent_of_their_mean_size": 6.8}}}, {"quantity": "Cl 2p3/2 binding energy from the clean face's vacuum level, in eV", "methods_and_checks": ["Plane-wave PAW DFT in VASP 6.6.1, as the difference of total energies with and without a core hole, corrected on a surface for the hole's periodic images. Each functional takes the same structure, which r²SCAN+rVV10 in our DFT code relaxed, mostly from a learned potential's proposal. Each element's binding energies are tied to one measured line, so the functionals' agreement on their size shows little, and it's their changes between members that test them. The runs have a frozen core, and on our test molecules r²SCAN's 2p shifts of Al, Si, P and S were on average 6 to 7% larger than all-electron PySCF's, by up to 0.6 eV, and some metals' were off by as large a share or more. A small shift whose initial- and final-state parts nearly cancel can be off by a larger one. A member with unlike atoms of an element gives the sort that its note names. Unless the quantity names an element, that atom can be of another element from one member to the next, as the one that binds comes first. Outside metals each face has its own zero, its vacuum level, so a change of binding energy between faces includes that of their potentials, and spectra wouldn't show it as it stands. Members can differ in their site and coverage, and their own records have the known errors."], "members": [{"member": "AlCl3", "note": "2p3/2 of Cl in AlCl3, bonded to Al; its sort is unchecked against measurements", "r²SCAN": 203.71, "HSE06": 203.68, "PBEsol": 203.71}, {"member": "AlMe2Cl", "note": "2p3/2 of Cl in AlMe2Cl, bonded to Al; its sort is unchecked against measurements", "r²SCAN": 203.29, "HSE06": 203.25, "PBEsol": 203.3}], "agreement": {"margin": 0.1, "all methods": {"on_each_member's_sign": {"agree": 2, "disagree": 0}, "on_each_pair's_order": {"agree": 1, "disagree": 0}}, "HSE06 against r²SCAN": {"on_each_member's_sign": {"agree": 2, "disagree": 0}, "on_each_pair's_order": {"agree": 1, "disagree": 0}, "mean_difference": -0.035, "mean_absolute_difference_as_percent_of_the_mean_size": 0.0, "mean_absolute_difference_in_changes_between_members_as_percent_of_their_mean_size": 2.4}, "PBEsol against r²SCAN": {"on_each_member's_sign": {"agree": 2, "disagree": 0}, "on_each_pair's_order": {"agree": 1, "disagree": 0}, "mean_difference": 0.005, "mean_absolute_difference_as_percent_of_the_mean_size": 0.0, "mean_absolute_difference_in_changes_between_members_as_percent_of_their_mean_size": 2.4}}}, {"quantity": "shift from the substrate's own line, of a surface atom that the species has changed, in eV", "methods_and_checks": ["Plane-wave PAW DFT in VASP 6.6.1, as the difference of total energies with and without a core hole, corrected on a surface for the hole's periodic images. Each functional takes the same structure, which r²SCAN+rVV10 in our DFT code relaxed, mostly from a learned potential's proposal. Each element's binding energies are tied to one measured line, so the functionals' agreement on their size shows little, and it's their changes between members that test them. The runs have a frozen core, and on our test molecules r²SCAN's 2p shifts of Al, Si, P and S were on average 6 to 7% larger than all-electron PySCF's, by up to 0.6 eV, and some metals' were off by as large a share or more. A small shift whose initial- and final-state parts nearly cancel can be off by a larger one. A member with unlike atoms of an element gives the sort that its note names. Unless the quantity names an element, that atom can be of another element from one member to the next, as the one that binds comes first. Outside metals each face has its own zero, its vacuum level, so a change of binding energy between faces includes that of their potentials, and spectra wouldn't show it as it stands. Members can differ in their site and coverage, and their own records have the known errors."], "members": [{"member": "AlCl3", "note": "1s of surface N bonded to H and 2 Si, and to Al of the species; its sort is unchecked against measurements", "r²SCAN": 1.13, "HSE06": 1.13, "PBEsol": 1.03}, {"member": "AlMe2Cl", "note": "1s of surface N bonded to H and 2 Si, and to Al of the species; its sort is unchecked against measurements", "r²SCAN": 0.89, "HSE06": 0.88, "PBEsol": 0.8}, {"member": "AlMe3", "note": "1s of surface N bonded to H and 2 Si, and to Al of the species; its sort is unchecked against measurements", "r²SCAN": 0.65, "HSE06": 0.63, "PBEsol": 0.57}], "agreement": {"margin": 0.1, "all methods": {"on_each_member's_sign": {"agree": 3, "disagree": 0}, "on_each_pair's_order": {"agree": 3, "disagree": 0}}, "HSE06 against r²SCAN": {"on_each_member's_sign": {"agree": 3, "disagree": 0}, "on_each_pair's_order": {"agree": 3, "disagree": 0}, "mean_difference": -0.01, "mean_absolute_difference_as_percent_of_the_mean_size": 1.1, "mean_absolute_difference_in_changes_between_members_as_percent_of_their_mean_size": 4.2}, "PBEsol against r²SCAN": {"on_each_member's_sign": {"agree": 3, "disagree": 0}, "on_each_pair's_order": {"agree": 3, "disagree": 0}, "mean_difference": -0.09, "mean_absolute_difference_as_percent_of_the_mean_size": 10.1, "mean_absolute_difference_in_changes_between_members_as_percent_of_their_mean_size": 4.2}}}, {"quantity": "C 1s binding energy from the clean face's vacuum level, in eV", "methods_and_checks": ["Plane-wave PAW DFT in VASP 6.6.1, as the difference of total energies with and without a core hole, corrected on a surface for the hole's periodic images. Each functional takes the same structure, which r²SCAN+rVV10 in our DFT code relaxed, mostly from a learned potential's proposal. Each element's binding energies are tied to one measured line, so the functionals' agreement on their size shows little, and it's their changes between members that test them. The runs have a frozen core, and on our test molecules r²SCAN's 2p shifts of Al, Si, P and S were on average 6 to 7% larger than all-electron PySCF's, by up to 0.6 eV, and some metals' were off by as large a share or more. A small shift whose initial- and final-state parts nearly cancel can be off by a larger one. A member with unlike atoms of an element gives the sort that its note names. Unless the quantity names an element, that atom can be of another element from one member to the next, as the one that binds comes first. Outside metals each face has its own zero, its vacuum level, so a change of binding energy between faces includes that of their potentials, and spectra wouldn't show it as it stands. Members can differ in their site and coverage, and their own records have the known errors."], "members": [{"member": "AlMe2Cl", "note": "1s of C in AlMe2Cl, bonded to 3 H and Al; its sort is unchecked against measurements", "r²SCAN": 287.7, "HSE06": 287.74, "PBEsol": 287.8}, {"member": "AlMe3", "note": "1s of C in AlMe3, bonded to 3 H and Al; its sort is unchecked against measurements", "r²SCAN": 287.49, "HSE06": 287.52, "PBEsol": 287.58}], "agreement": {"margin": 0.1, "all methods": {"on_each_member's_sign": {"agree": 2, "disagree": 0}, "on_each_pair's_order": {"agree": 1, "disagree": 0}}, "HSE06 against r²SCAN": {"on_each_member's_sign": {"agree": 2, "disagree": 0}, "on_each_pair's_order": {"agree": 1, "disagree": 0}, "mean_difference": 0.035, "mean_absolute_difference_as_percent_of_the_mean_size": 0.0, "mean_absolute_difference_in_changes_between_members_as_percent_of_their_mean_size": 4.8}, "PBEsol against r²SCAN": {"on_each_member's_sign": {"agree": 2, "disagree": 0}, "on_each_pair's_order": {"agree": 1, "disagree": 0}, "mean_difference": 0.095, "mean_absolute_difference_as_percent_of_the_mean_size": 0.0, "mean_absolute_difference_in_changes_between_members_as_percent_of_their_mean_size": 4.8}}}]}